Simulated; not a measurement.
{"formula": "Rb2PbHgF6", "space_group": "Fm-3m", "property": "relaxed structure and formation energy", "method": {"name": "r²SCAN", "program": "dft", "known_error": "On oxides and halides in our tests, it missed measured formation enthalpies by 0.07 eV per atom and volumes by 1% on average. Its competing phases and elements may have used any of our builds. Put on one zero, their energies agreed within 0.13 meV per atom in nine of ten, but about one magnetic run in fifty ended in another state."}, "notes": ["A learned potential took the relaxation's first steps, and DFT finished it. No distortion of lower symmetry was looked for, except any that an order of spins or orbitals brings, so the crystal may be unstable against one.", "The values with spin–orbit coupling rest on a further run, with no atom moved. All the others leave it out. In our tests on four compounds of Pb, formation energies lay 0.12 eV per atom below measured enthalpies on average without the coupling, and 0.03 below with it.", "The hull is built from a list of measured and predicted phases of these elements, in the same method. Most of those were relaxed by a learned potential and then loosely by DFT, which in a few left the potential's cell as it was.", "Without spin–orbit coupling, which lowers free atoms of Tl, Pb, Bi and Po, the cohesive energy is too high.", "The formation energy is relative to bcc Rb, fcc Pb, solid Hg and F₂ molecules.", "Our list of phases has no other structure of this formula, so none was compared.", "Without spin–orbit coupling, the gap in r²SCAN of a halide of Tl or Pb is typically about 10% too narrow.", "With spin–orbit coupling a gap in r²SCAN is usually too narrow, so it needn't be nearer the real one than the gap without."], "values": {"formation_energy_eV_per_atom": -2.405, "energy_above_hull_meV_per_atom": 35, "cohesive_energy_eV_per_atom": 3.41, "band_gap_eV": 2.41, "gap_is_direct": false, "least_direct_gap_eV": 3.17, "density_g_per_cm3": 5.67, "volume_Å3_per_atom": 20.28, "magnetic_order": "none", "formation_energy_with_spin_orbit_eV_per_atom": -2.363, "band_gap_with_spin_orbit_eV": 2.29, "least_direct_gap_with_spin_orbit_eV": 3.07, "dimensions_of_bonding": 3, "is_polar": false, "nearest_neighbours_Å": {"Hg–F": 2.28, "Pb–F": 2.38, "Rb–F": 3.3}, "neighbours": {"Rb": "12 F at 3.30 Å [RbF₁₂ cuboctahedron]", "Pb": "6 F at 2.38 Å [PbF₆ octahedron]", "Hg": "6 F at 2.28 Å [HgF₆ octahedron]", "F": "1 Hg at 2.28 Å, 1 Pb at 2.38 Å (Hg–F–Pb 180°) and 4 Rb at 3.30 Å"}, "lowest_mixture_of_other_formulas": [{"formula": "RbHgF3", "space_group": "Pnma", "share_of_atoms": 0.5, "formation_energy_eV_per_atom": -2.174, "structure_is_by_analogy": true}, {"formula": "RbPbF3", "space_group": "Pnma", "share_of_atoms": 0.5, "formation_energy_eV_per_atom": -2.706, "structure_is_by_analogy": true}], "energy_above_that_mixture_meV_per_atom": 35}, "structure": {"cell": {"a": 9.326}, "sites": [["Rb", "8c", 0.25, 0.25, 0.25], ["Pb", "4a", 0, 0, 0], ["Hg", "4b", 0.5, 0.5, 0.5], ["F", "24e", 0.2552, 0, 0]], "relaxed_in": "r²SCAN", "before_relaxation": {"source": "a calculated one from the Alexandria database", "space_group": "Fm-3m", "cell": {"a": 9.471}, "sites": [["Rb", "8c", 0.25, 0.25, 0.25], ["Pb", "4a", 0, 0, 0], ["Hg", "4b", 0.5, 0.5, 0.5], ["F", "24e", 0.2541, 0, 0]]}}, "notes_on_the_results": {"notes": ["Through its 6 F, Pb shares corners with 6 Hg. Through its 6 F, Hg shares corners with 6 Pb. That count leaves out Rb.", "The RbHgF₃ in the mixture lies 11 meV per atom below a measured form, which is in space group Pm-3m (COD 1527534).", "No moments survive from a start with parallel spins.", "The band gap is indirect, from X to L. The least direct gap lies at a point near k = (0.9, 0.43, 0.14). Here k is in the reciprocal axes of the conventional cell."]}, "run_times": {"relaxation_and_ground_state": ["The learned potential PET-MAD, first guess at the structure, which DFT may not use (10 atoms): 16 s on 4 vCPUs (Intel Xeon).", "r²SCAN single point, 3 runs (10 atoms): from 3 s (3×3×3 k-mesh) to 8 s (4×4×4 k-mesh, spin-polarised) on 4 vCPUs (AMD EPYC), summing to 15 s.", "r²SCAN relaxation (10 atoms, 4×4×4 k-mesh, 4 steps): 9 s on 4 vCPUs (Intel Xeon).", "r²SCAN single point with band energies, 3 runs (10 atoms, 4×4×4 k-mesh): from 3 s (bands at 7 k-points) to 9 s (bands at 33 k-points) on 4 vCPUs, summing to 16 s.", "r²SCAN+SOC single point with band energies (10 atoms, 3×3×3 k-mesh, bands at 9 k-points): 6 s on 4 vCPUs (AMD EPYC).", "r²SCAN+SOC single point with band energies (10 atoms, 3×3×3 k-mesh, with a search for the band edges over many further k-points): 6 s on 16 vCPUs (Intel Xeon).", "Together these used 5.7 vCPU-minutes."]}}